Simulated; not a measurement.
{"formula": "TiO2", "space_group": "I4_1/amd", "property": "the optical frequencies, with the atoms that move in each", "method": {"name": "lattice dynamics at Γ, starting from the crystal as relaxed in LDA", "program": "our DFT code", "run_in": "LDA", "as_run": ["Our DFT code calculated the vibrations at Γ by perturbation theory in LDA, for the relaxed crystal."], "in_general": "The harmonic frequencies at the zone centre of the primitive cell are calculated in the ground state's own method and magnetic order, for a metal or an insulator. They leave out the longitudinal shift, anharmonicity and the rest of the zone, so they can't show that a crystal is stable. Against 15 or more crystals' measurements, r²SCAN's and HSE06's highest frequency was typically 2 or 3% off, more if soft. Our DFT code gives the force constants, or VASP the forces on displaced atoms, from which our own scripts take them. The scripts impose the crystal's symmetry and the acoustic sum rule, and find the modes."}, "notes": ["Our DFT code calculated the vibrations at Γ by perturbation theory in LDA, for the relaxed crystal."], "structure": {"origin_choice": 2, "cell": {"a": 3.74, "c": 9.455}, "sites": [["Ti", "4a", 0, 0.75, 0.125], ["O", "8e", 0, 0.25, 0.083]], "relaxed_in": "LDA", "starting_structure": "a measured one from the Crystallography Open Database"}, "values": {"lowest_optical_vibration_at_Γ_in_cm⁻¹": 149, "highest_vibration_at_Γ_without_the_longitudinal_shift_in_cm⁻¹": 637}, "notes_on_the_results": {"notes": ["Optical vibrations at Γ in cm⁻¹, each with the element that has the largest share of its kinetic energy: 149 (×2, 95% Ti), 165 (×2, 95% O), 240 (×2, 64% O), 346 (60% O), 384 (100% Ti), 441 (×2, 96% O), 503 (100% O), 528 (100% O), 551 (100% O), 637 (×2, 99% O). In a polar crystal these are the transverse frequencies.", "Each element's frequency in cm⁻¹, if one of its atoms moved in every primitive cell, all in step, with the other atoms held, as a root mean square over sites and directions: Ti 224 and O 430. That leaves out the forces between an atom and its own copies, the nearest 3.7 Å away, so an atom that moved alone could be far faster. The root mean square of all the frequencies at Γ, with the three acoustic ones as zero, is 374 cm⁻¹."]}, "run_times": {"this_calculation": ["Our DFT code, LDA DFPT Γ-point phonons with their ground state (6 atoms, 200 k-points): 15 s on 4 vCPUs (Intel Xeon)."]}}